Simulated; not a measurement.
{"formula": "FeNi6Rh2", "space_group": "C2/m", "property": "band gap", "method": {"name": "HSE06, without phonons or spin–orbit coupling", "program": "dft", "known_error": "In our tests HSE06 closed several narrow gaps, of up to 0.3 eV, and an optical one of 0.75 eV. A zero can also be false where the real crystal has a lower symmetry."}, "notes": ["The remaining notes are on the crystal's structure and ground state.", "r²SCAN puts the magnetic metals Cr, Fe and Co too low in energy beside many of their compounds, so one that has been made can seem unstable, most of all where that element is among its competing phases.", "A non-collinear magnetic order, of which none was calculated, may be lower.", "r²SCAN can give a metal moments that are too large, or that the real one lacks, and can choose the wrong order."], "caution": "The crystal's structure or ground state is in some doubt; see the notes after the results.", "structure": {"cell": {"a": 10.847, "b": 3.559, "c": 5.695, "beta": 108.68}, "sites": [["Fe", "2a", 0, 0, 0], ["Ni", "4i", 0.1158, 0, 0.6748], ["Ni", "4i", 0.2239, 0, 0.3303], ["Ni", "4i", 0.33, 0, 0.0016], ["Rh", "4i", 0.4416, 0, 0.6681]], "relaxed_in": "r²SCAN", "starting_structure": "a calculated one from the Alexandria database"}, "values": {"band_gap_eV": 0.0}, "ground_state": {"method": "r²SCAN", "program": "dft", "energy_above_hull_meV_per_atom": 21, "band_gap_eV": 0.0, "magnetic_order": "ferromagnetic"}, "notes_on_the_results": {"notes": ["Neither spin has a gap at the Fermi level in HSE06.", "The remaining notes are on the crystal's structure and ground state.", "The ground state leaves out spin–orbit coupling, which is strong on Rh, and can change or remove the moments, and with them the order and any gap."]}, "run_times": {"this_property": ["HSE06 single point with band energies (9 atoms, 240 k-points, bands at 11 k-points, spin-polarised): 1.8 min on 16 vCPUs (AMD EPYC).", "HSE06 single point (9 atoms, 240 k-points, spin-polarised): 81 s on 16 vCPUs (AMD EPYC).", "Together these used 51 vCPU-minutes."]}}